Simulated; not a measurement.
{"formula": "InGaAlSb3", "space_group": "Imm2", "property": "point defect", "of": {"defect": "Ga vacancy"}, "method": {"name": "r²SCAN+rVV10 supercell at one k-point, searched from several starting structures in PBEsol, corrected for its size, and set against HSE06's band edges", "program": "VASP 6.6.1, with our DFT code for the band edges and the permittivity, and pydefect 0.10.1 for the correction"}, "notes": ["Charges from +1 to −3 were calculated, in a supercell of 54 atoms whose images lie 13.3 Å apart. There, at one mean-value k-point, away from Γ, VASP relaxed 25 defect structures with PBEsol, and then, with r²SCAN+rVV10, the best at each charge that the defect held. A relaxation stops, often at its first step in the second functional, once it is predicted to gain under 4 meV more in the first or 8 meV in the second, and that gain is counted. One that runs out of steps may have up to 50 meV left. The size correction (after Kumagai and Oba) uses a static permittivity of 14.6 to 14.9 by axis.", "At a charge of −1 or above, the vacancy's holes can bond the anions around it in many ways. So further starting structures brought those anions together, or moved one towards the empty site. The most promising new structures, if any, were also relaxed in r²SCAN+rVV10, and count where it finds them clearly lower. A still lower one isn't ruled out.", "The remaining notes are on the crystal's structure and ground state.", "Without spin–orbit coupling, a narrow gap in r²SCAN+rVV10 of a compound of Sb, Te, Hg or Tl can be too wide as well as too narrow.", "With spin–orbit coupling a gap in r²SCAN+rVV10 is usually too narrow, so it needn't be nearer the real one than the gap without."], "caution": "Some of these results are doubtful; see the notes after them.", "structure": {"cell": {"a": 4.417, "b": 4.424, "c": 18.834}, "sites": [["In", "2a", 0, 0, 0], ["Ga", "2a", 0, 0, 0.3305], ["Al", "2a", 0, 0, 0.6705], ["Sb", "2b", 0, 0.5, 0.2509], ["Sb", "2b", 0, 0.5, 0.5911], ["Sb", "2b", 0, 0.5, 0.9095]], "relaxed_in": "r²SCAN+rVV10", "starting_structure": "a calculated one from the Materials Project"}, "values": {"host_band_gap_eV": 0.95, "stable_charges": null, "transition_levels": [{"charges": "+1/-1", "above_valence_band_eV": null, "below_conduction_band_eV": null}, {"charges": "-1/-2", "above_valence_band_eV": null, "below_conduction_band_eV": null}, {"charges": "-2/-3", "above_valence_band_eV": 0.56, "below_conduction_band_eV": 0.38}], "formation_energy_with_fermi_level_at_valence_band_top_eV": {"+1": 1.43, "0": 1.92, "-1": null, "-2": 2.73, "-3": 3.29}, "formation_energy_with_fermi_level_in_mid_gap_eV": null, "growth_for_these_energies": {"favours_the_defect": "most", "chemical_potentials_from_elements_at_0_K_eV": {"Ga": -0.41}, "in_equilibrium_with": ["the phases into which the crystal would decompose, in its place", "elemental Sb", "solid GaSb from the Materials Project"]}, "opposite_growth": {"chemical_potentials_from_elements_at_0_K_eV": {"Ga": -0.01}, "in_equilibrium_with": ["the phases into which the crystal would decompose, in its place", "elemental In", "solid GaSb from the Materials Project", "solid InAlSb₂ from Alexandria", "solid AlSb from the Materials Project"], "adds_to_formation_energy_eV": 0.41}, "unpaired_electrons": {"+1": 0, "-1": 0, "-2": 1, "-3": 0}, "capture_of_a_carrier": {"charge_before": 0, "captures": "hole", "zero_phonon_line_eV": 0.49, "relaxation_energy_eV": 0.23, "mean_phonon_energy_meV": 13, "huang_rhys_factor": 18.3, "classical_barrier_to_nonradiative_capture_eV": 0.07, "emission_peak_if_radiative_eV": null, "emission_width_at_300_K_eV": null}}, "ground_state": {"method": "r²SCAN+rVV10", "program": "our DFT code", "energy_above_hull_meV_per_atom": 13, "magnetic_order": "none"}, "notes_on_the_results": {"notes": ["Aligned by the mean electrostatic potential, HSE06's valence-band top lies 0.16 eV below r²SCAN+rVV10's, and its conduction-band bottom 0.17 eV above r²SCAN+rVV10's, whose gap is 0.62 eV with the supercell's settings. These values leave out spin–orbit coupling, which narrows the ground state's gap by 0.20 eV. Unless it is said below, a deep level stays put while those edges move, so its depth changes by that edge's shift.", "At a charge of −2 the hole has a wide orbital made of the band's own states, so that hole's energy is counted from the valence-band top, and moves with it from r²SCAN to HSE06.", "At a charge of −3, its 4 nearest Sb (at first 2.67 Å away) move by 0.2 to 0.5 Å inwards. At a charge of −2, with one unpaired electron and 44% of the atoms' spin on two Sb, its 4 nearest Sb (at first 2.67 Å away) move by 0.1 to 0.5 Å inwards. At a charge of +1, one Sb atom nearby moves 2.3 Å, into the empty site, and then has 3 Sb at 2.87 to 2.90 Å.", "These energies put the crystal 13 meV per atom above its competing phases of other formulas, which is within the functional's error, so it is taken as level with them, which narrows the chemical potentials' range or fixes them.", "At a charge of 0 the defect can capture a hole from the valence-band top, which frees 0.49 eV. The atoms then move, by 5.7 amu^½ Å in mass-weighted distance, and give 0.23 eV to phonons, so the emission peaks at 0.26 eV. By the forces that set off that motion, the phonons' mean energy is 13 meV, and so the Huang–Rhys factor is 18. That makes the band 0.13 eV wide at half its height in the cold, and 0.26 eV at 300 K. The two states' parabolas cross 0.07 eV up, which is the classical barrier to capture without light. Any error in HSE06's gap passes into these energies. This capture is at the level (+1/0), 0.49 eV above the valence-band top and 0.46 eV below the conduction-band bottom. That isn't among the levels above, since the state at a charge of 0 misses being stable by 0.06 eV where it comes nearest. In that state, with one unpaired electron and 60% of the atoms' spin on two In and three Sb, one Sb atom nearby moves 2.1 Å, into the empty site, and then has 3 Sb at 2.89 to 3.00 Å and 2 In at 3.38 to 3.49 Å. Stiff modes rule the phonons' mean energy, so the Huang–Rhys factor is a lower bound. By these energies so much of what the capture frees goes to phonons that it would hardly give light, so its peak and width are only for information. In our tests in GaN, this method's emission peaks were 0.15 to 0.9 eV too low.", "The closed shell at a charge of −1 came out unstable beside a stable open one, from whose structure it wasn't started. So a lower form or spin of it may have been missed, and its energy and levels aren't settled. That charge may be the lowest in mid-gap, so the energy there isn't settled.", "These numbers aren't settled, and are only for information. The charges that came out stable are +1, −2 and −3. With the Fermi level at the valence-band top, the formation energy came out at 2.42 eV at a charge of −1. Counted from the valence-band top, the runs put the level (+1/−2) at 0.43 eV. In mid-gap the formation energy came out at 1.78 eV.", "Its structure at a charge of −1 isn't described here, and may differ by bonds that are broken or made. At a charge of +1 it has in effect become Sb on Ga's site beside a vacancy of Sb. No barrier to that change was calculated, so a plain vacancy may persist, with other levels. Only the nearest neighbours are listed, so longer bonds may be left out."], "on_the_method": {"known_error": "This sort of defect wasn't checked systematically, but donors' levels deeper than 0.1 eV were 0.4 eV from measured ones on average, and anion vacancies' 0.6 eV; formation energies were 0.5 eV off for Schottky and Frenkel pairs, nearly all in halides, and a like calculation of neutral oxygen vacancies was 0.8 eV off."}}, "run_times": {"this_property": ["Our DFT code, r²SCAN single point, 2 runs (6 atoms): 11 s (48 k-points) and 31 s (200 k-points) on 4 vCPUs (AMD EPYC).", "Our DFT code, r²SCAN single point with band energies, 2 runs (6 atoms, 147 k-points): 13 s (bands at 4 k-points) and 29 s (bands at 110 k-points) on 4 vCPUs (AMD EPYC).", "Our DFT code, HSE06 single point with band energies (6 atoms, 72 k-points, bands at 2 k-points): 49 s on 16 vCPUs (AMD EPYC).", "Our DFT code, r²SCAN single point with band energies (6 atoms, 147 k-points, bands at 4 k-points): 10 s on 4 vCPUs (AMD EPYC).", "Our DFT code, r²SCAN DFPT Γ-point phonons, permittivity and Born charges with their ground state (6 atoms, 200 k-points, further k-points of its own for the field's response): 73 s on 16 vCPUs (AMD EPYC).", "pydefect, finite-size charge corrections, 30 runs: 2 to 3 s each on 4 vCPUs (AMD EPYC), summing to 67 s.", "Its runs, timed or not, include those on the perfect crystal, and any on an element, but not those behind its hull of competing phases."]}}